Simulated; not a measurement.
{"formula": "PbMgBr4", "space_group": "P2/m", "property": "spin–orbit splittings at the band edges", "method": {"name": "r²SCAN with spin–orbit coupling", "program": "dft", "known_error": "In our tests on 11 semiconductors with no atom heavier than tellurium, r²SCAN's split-off energies were typically 5% under the measured ones (in Carrier and Wei, arXiv:cond-mat/0403409), while its gaps are usually too narrow, and its spin splittings have had only one test against measurement (Sakano et al., arXiv:1205.3005)."}, "notes": ["The bands, and so the gap, were made self-consistent with spin–orbit coupling, with no atom moved.", "The crystal has an inversion, which with time reversal keeps every level twofold, so no band's spins are split.", "Coordinates of k are in the reciprocal axes of the conventional cell.", "The remaining notes are on the crystal's structure and ground state.", "Without spin–orbit coupling, the gap in r²SCAN+rVV10 of a halide of Tl or Pb is typically about 10% too narrow.", "With spin–orbit coupling a gap in r²SCAN+rVV10 is usually too narrow, so it needn't be nearer the real one than the gap without."], "values": {"r²SCAN_gap_without_the_coupling_eV": 3.33, "r²SCAN_gap_with_the_coupling_eV": 2.84, "valence_top_at": "zone-boundary point k = (0, 0, 0.5)", "conduction_bottom_at": "near k = (0.42, 0, 0)", "valence_spin_splitting_meV": 0, "valence_spin_splitting_coefficient_α_eV_Å": 0, "conduction_spin_splitting_meV": 0, "conduction_spin_splitting_coefficient_α_eV_Å": 0}, "structure": {"cell": {"a": 6.259, "b": 4.022, "c": 7.349, "beta": 92.25}, "sites": [["Pb", "1a", 0, 0, 0], ["Mg", "1f", 0, 0.5, 0.5], ["Br", "2m", 0.2384, 0, 0.364], ["Br", "2n", 0.2627, 0.5, 0.8004]], "relaxed_in": "r²SCAN+rVV10", "starting_structure": "a calculated one from the Alexandria database"}, "ground_state": {"method": "r²SCAN+rVV10", "program": "dft", "energy_above_hull_meV_per_atom": 48, "magnetic_order": "none"}, "notes_on_the_results": {"notes": ["Without the coupling, the conduction edge at the zone-boundary point k = (0.5, 0, 0) has three levels within 1.69 eV. With it, the second pair of levels there lies 1.58 eV higher than the first, and the third 2.36 eV higher. The closest fit to one threefold level has a split-off energy of 1.38 eV. That doesn't count as a value, since levels so far apart may be unrelated, and fit by chance.", "Without the coupling, the valence edge isn't a threefold level that lies clear of the other bands, so it gets no split-off energy."]}, "run_times": {"this_property": ["r²SCAN single point, 2 runs (6 atoms): 7 s (54 k-points) and 9 s (210 k-points) on 4 vCPUs (Intel Xeon).", "r²SCAN single point with band energies, 2 runs (6 atoms, 54 k-points): 15 s (bands at 30 k-points) and 16 s (bands at 119 k-points) on 4 vCPUs (Intel Xeon).", "r²SCAN+SOC single point with band energies (6 atoms, 54 k-points, with a search for the band edges over many further k-points): 11 s on 16 vCPUs (Intel Xeon).", "Together these used 6.1 vCPU-minutes."]}}